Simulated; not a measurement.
{"property": "XPS core-level shifts at a defect", "host": "Hf₀.₅Zr₀.₅O₂ in hafnia's polar orthorhombic form, with Hf and Zr in alternate (001) planes", "formula": "HfZrO4", "space_group": "Pc", "defect": "Sc on a site of Hf next to Y on a site of Zr", "symbol": "Sc_Hf–Y_Zr(0)", "charge": 0, "series": ["Core-level shifts of Sc in Hf₀.₅Zr₀.₅O₂ in hafnia's polar orthorhombic form, with Hf and Zr in alternate (001) planes", "Core-level shifts of Y in Hf₀.₅Zr₀.₅O₂ in hafnia's polar orthorhombic form, with Hf and Zr in alternate (001) planes", "Core-level shifts of the host's atoms around a guest on a site of Hf next to Y on a site of Zr in Hf₀.₅Zr₀.₅O₂ in hafnia's polar orthorhombic form, with Hf and Zr in alternate (001) planes"], "method": "Every value is calculated by DFT, and not measured, in the plane-wave PAW program VASP 6.6.1. The cell has 144 sites, on a lattice from r²SCAN in our DFT code, with one mean-value k-point, a cutoff of 410 eV and the PAW files Hf_sv_GW, O, Sc_sv, Y_sv and Zr_sv. The start is the lowest state of this charge in an earlier search of many sites, shapes and spins, in r²SCAN and HSE06, and in further HSE06 relaxations that bettered it. Its relaxation is in the meta-GGA r²SCAN, as a closed shell. That state's bonds, charges and core levels are used to choose at most three atoms, within 5.5 Å of the defect. On that structure, r²SCAN, the screened hybrid HSE06 and the GGA PBEsol give each one's binding energy as the difference of two total energies (ΔSCF), without and with a whole core hole. Its electron leaves the cell, the valence electrons relax, and the atoms and the other core electrons are held. The hole has no spin, and there is no spin–orbit coupling. Such an energy holds a constant of the PAW file, so only its shift is given, from a reference in the same supercell. Our own code aligns each cell with the perfect one by its far atoms' core levels, and takes out the potential of a charged defect's images, as Kumagai and Oba's point charges (Phys. Rev. B 89, 195205) in the crystal's calculated static permittivity. Bader charges are from critic2, with the smooth valence density summed in the whole density's basins, so they can differ from all-electron ones. The warm-ups start from neutral atoms' density, which in a charged cell draws a harmless warning from VASP's mixer (BRMIX).", "definitions": "A positive shift is to a higher binding energy. It's that between two peaks of one sample, with one Fermi level, in the limit of few defects. A defect that moves the Fermi level also moves all the peaks together, which isn't counted. A charged defect's own potential is counted, with no screening by free carriers or by a nearby defect of the other sign. The initial-state part is from the Kohn–Sham core level in the ground state, and the screening part is the rest, which is negative where the electrons screen the hole better than at the reference. The final state is the one that an SCF with a closed shell reached, and there are no satellites, widths or intensities. Few atoms lie beside a dilute defect, so a shift doesn't show that its peak could be seen. A small v is a vacancy.", "lab_check": "This method missed its lab check, whose mark was a mean miss of 25%. On 36 shifts of a host's atom with one or two known bonds changed, r²SCAN's mean miss was 0.63 eV, or 56% of the measured shifts' mean size (59% in HSE06 and 52% in PBEsol). Of the 34 that were measured at 0.3 eV or more, it gave 33 the right sign and 1 almost no shift, but it gave the smaller shift of Si–H in silicon the wrong sign. All are lines of O, C, Si, Ge or As, so no metal's line was checked, and none was measured at a lone defect in a bulk crystal. They are of the same bond at a surface, at an interface or in a film, where its strain, screening and charge differ. Our shift was too large in 13 of the 14 where our defect was charged (mostly O–H), and too small in 15 of the 22 where it was neutral. On 6 shifts between two forms of a guest, mostly in heavily doped or implanted samples, r²SCAN's mean miss was 2.55 eV (89%), with every sign right. Most of that miss is from two shifts in SiO₂ between forms of opposite charge, which it made about 2.5 times too large.", "known_error": "In our tests in r²SCAN, a cell about twice as large moved 35 shifts at 16 charged defects by a mean 0.02 eV (1.5% of their mean size) and at most 0.08, and 12 shifts at 6 neutral ones by a mean 0.04 eV (6%) and at most 0.15, at a deep defect in silicon. A cutoff of 600 eV with harder PAW files for the light elements moved 20 shifts by a mean 0.01 eV (0.7%). Like atoms' core levels in the perfect cells differ by up to 0.04 eV, and mostly by under 0.01, so a shift of under 0.1 eV means little. Searching 61 defects again, with three times the random moves, found a lower state at 7 of their 183 stable charges (4%).", "lines": [{"line": "Sc 2p", "atom": "Sc1", "which": "the defect's own Sc", "neighbours_in_r²SCAN": "7 O at 2.10 to 2.38 Å", "Bader_charge_in_r²SCAN_e": 2.11, "against": "the line of Sc_Hf(-1) in the same crystal", "shift_eV": {"r²SCAN": 0.2, "HSE06": 0.22, "PBEsol": 0.18}, "agreement_between_methods": "The three methods agree on the sign. They span 0.04 eV, or 20% of their mean size.", "parts_in_r²SCAN_eV": {"initial_state": 0.19, "screening": 0.01}, "alignment_and_images_included_in_r²SCAN_eV": 0.08, "reference_sites_in_r²SCAN": [{"neighbours": "7 O at 2.07 to 2.33 Å", "Bader_charge_e": 2.12}]}, {"line": "Y 3d", "atom": "Y2", "which": "the defect's own Y", "neighbours_in_r²SCAN": "8 O at 2.14 to 2.94 Å", "Bader_charge_in_r²SCAN_e": 2.25, "against": "the line of Y_Hf(-1) in the same crystal", "shift_eV": {"r²SCAN": 0.4, "HSE06": 0.42, "PBEsol": 0.37}, "agreement_between_methods": "The three methods agree on the sign. They span 0.05 eV, or 13% of their mean size.", "parts_in_r²SCAN_eV": {"initial_state": 0.4, "screening": 0.0}, "alignment_and_images_included_in_r²SCAN_eV": 0.06, "reference_sites_in_r²SCAN": [{"neighbours": "7 O at 2.16 to 2.35 Å", "Bader_charge_e": 2.24}]}, {"line": "O 1s", "atom": "O9", "which": "the O whose bonds the defect changes most, or one of several such, which is on or near a site of its own, 2.2 Å from the nearest part of the defect", "neighbours_in_r²SCAN": "1 O at 1.50 Å, 1 Sc at 2.19 Å, 1 Hf at 2.21 Å and 1 Y at 2.44 Å", "Bader_charge_in_r²SCAN_e": -0.75, "against": "the line of O on the same kind of site in the perfect crystal", "note": "With the hole the lowest empty level lies only 0.13 eV in PBEsol above the highest filled one, at this k-point, and the far atoms feel only part of the charge that they do of a hole in the perfect crystal (72% in PBEsol). So some charge may have fallen towards that hole, or another final state may lie close by, and this shift is less sure.", "shift_eV": {"r²SCAN": 2.73, "HSE06": 2.93, "PBEsol": 2.56}, "shift_from_the_mean_line_of_all_its_sites_eV": {"r²SCAN": 2.51, "HSE06": 2.69, "PBEsol": 2.33}, "agreement_between_methods": "The three methods agree on the sign. They span 0.37 eV, or 14% of their mean size.", "parts_in_r²SCAN_eV": {"initial_state": 2.68, "screening": 0.05}, "alignment_and_images_included_in_r²SCAN_eV": -0.13, "reference_sites_in_r²SCAN": [{"share": 0.25, "neighbours": "2 Hf at 2.12 to 2.24 Å and 2 Zr at 2.15 to 2.26 Å", "Bader_charge_e": -1.34, "shift_from_the_mean_eV": 0.21}, {"share": 0.25, "neighbours": "2 Hf at 2.13 to 2.25 Å and 2 Zr at 2.13 to 2.26 Å", "Bader_charge_e": -1.34, "shift_from_the_mean_eV": 0.23}, {"is_this_atom's": true, "share": 0.25, "neighbours": "2 Hf at 2.04 to 2.13 Å and 1 Zr at 2.17 Å", "Bader_charge_e": -1.32, "shift_from_the_mean_eV": -0.22}, {"share": 0.25, "neighbours": "2 Zr at 2.04 to 2.16 Å and 1 Hf at 2.13 Å", "Bader_charge_e": -1.32, "shift_from_the_mean_eV": -0.22}]}], "structure_in_r²SCAN": {"shape": "One Sc lies on a 7-fold site of Hf, with 7 O at 2.10 to 2.38 Å. One Y lies on a 7-fold site of Zr, with 8 O at 2.14 to 2.94 Å. Those two atoms are 3.82 Å apart. Of the host's other atoms, these have drawn together: O–O from 2.72 to 1.50 Å. Of the host's other atoms, these have drawn apart: O–Hf from 2.14 to 3.03 Å.", "largest_force_eV_per_Å": 0.03, "triplet_above_the_closed_shell_at_this_structure_and_k_point_eV": 3.36, "nearest_and_most_shifted_atoms": {"columns": "atom, x, y and z (Å from the defect's middle), Bader charge (e), and initial-state shift (eV; O 1s, Sc 2p, Y 3d and Zr 3d) from its own site in the perfect crystal, or for one of the defect's own atoms from its reference", "rows": ["Sc1 0.168 1.390 1.300 +2.11 +0.19", "Y2 -0.168 -1.390 -1.300 +2.25 +0.40", "O3 -1.312 2.260 2.510 -1.34 -0.13", "O4 1.224 2.685 -0.024 -1.35 -0.18", "O5 1.661 0.138 0.421 -1.34 +0.02", "O6 0.693 0.380 -2.145 -1.33 -0.45", "O7 1.367 2.669 2.532 -1.33 +0.00", "O8 0.639 0.278 3.078 -1.32 -0.15", "O9 -1.181 -0.161 0.546 -0.75 +2.68", "O10 1.215 -2.496 0.035 -1.35 -0.29", "O11 -1.993 -0.358 -2.156 -1.31 -0.37", "O12 -1.328 -2.859 -2.595 -1.36 -0.30", "O13 1.422 -2.476 -2.616 -1.34 -0.13", "O14 -1.457 -2.821 0.063 -1.35 -0.03", "O15 -1.490 2.375 -0.097 -1.32 -0.20", "O16 -2.641 0.163 0.462 -0.73 +2.77", "Zr17 -2.756 1.334 -1.429 +2.65 -0.23"]}, "references": {"Sc_Hf(-1)": "One Sc lies on a 7-fold site of Hf, with 7 O at 2.07 to 2.33 Å.", "Y_Hf(-1)": "One Y lies on a 7-fold site of Hf, with 7 O at 2.16 to 2.35 Å."}, "primitive_cell_Å": ["0.0000 5.0511 0.0000", "-0.0077 0.0000 5.0781", "5.2654 0.0000 -0.0080"], "supercell_matrix": [[-2, 1, -1], [1, -2, -1], [-1, -2, 1]], "nearest_image_Å": 12.5}, "run_times": ["r²SCAN relaxation in VASP, with core levels and a triplet's single point, 3 runs (144 atoms): 928 to 1,247 s each on 16 vCPUs (AMD EPYC, Intel Xeon).", "r²SCAN relaxation of the perfect cell in VASP, with core levels (144 atoms): 748 s on 16 vCPUs (AMD EPYC).", "r²SCAN single point in VASP, and its Bader charges in critic2, 4 runs (144 atoms): 177 to 304 s each on 16 vCPUs (AMD EPYC, Intel Xeon).", "r²SCAN single points without a core hole and with each, in VASP, from a semilocal warm-up, 4 runs (144 atoms): 811 to 1,672 s each on 16 vCPUs (AMD EPYC).", "HSE06 single point without a core hole, in VASP, from a semilocal warm-up, 4 runs (144 atoms): 1,098 to 1,587 s each on 16 vCPUs (AMD EPYC, Intel Xeon).", "HSE06 single point with a core hole, in VASP, from a semilocal warm-up, 9 runs (144 atoms): 953 to 8,091 s each on 16 vCPUs (AMD EPYC, Intel Xeon).", "PBEsol single points without a core hole and with each, in VASP, from a semilocal warm-up, 4 runs (144 atoms): 399 to 1,110 s each on 16 vCPUs (AMD EPYC).", "PBEsol single point without a core hole, in VASP, from a semilocal warm-up (144 atoms): 122 s on 16 vCPUs (AMD EPYC)."]}